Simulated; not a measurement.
{"formula": "CaHPO4", "space_group": "P1", "property": "Seebeck coefficient against doping and temperature", "of": {"carriers": "holes"}, "method": {"name": "Boltzmann equation at a constant relaxation time, on HSE06's bands with spin–orbit coupling, as our own script fitted them to its levels and r²SCAN's", "program": "The DFT code and BoltzTraP2 26.3.1", "known_error": "In our only tests with gaps over 1 eV in r²SCAN, on three oxides and TiCoSb, whose gaps reach 2.2 eV, it fell short of all 14 measured coefficients, typically by a third."}, "notes": ["BoltzTraP2 interpolated the bands from 153 k-points that symmetry leaves distinct, and misses further points near the edges by about 1 meV.", "Each mass is that of one parabolic band with as many holes and the same conductivity or Seebeck coefficient.", "The values without an axis are for grains of all orientations side by side. In so low a symmetry the axes are the conductivity's principal ones, which are found anew at each doping and temperature.", "While one sign of carrier conducts, the coefficient depends on how the relaxation time changes with energy, and not on its length. The second set of values has scattering in proportion to the density of states, which in doped crystals missed measurements by more, nearly always falling short, and sometimes had the wrong sign.", "Doping only moves the Fermi level in the static crystal's bands, which is crude at 10²¹ per cm³. Phonon drag and polarons are left out, and whether the crystal can be so doped or so heated isn't calculated.", "The remaining notes are on the crystal's structure and ground state.", "The gap in r²SCAN is typically 20 to 30% too narrow, by our tests."], "caution": "Some of these results are doubtful; see the notes after them.", "values": {"net_doping_per_cm3": [1e+18, 1e+19, 1e+20, 1e+21], "seebeck_coefficient_microvolt_per_K": {"300 K": [751, 552, 353, 147], "600 K": [782, 584, 385, 182], "900 K": [815, 617, 418, 220]}, "seebeck_coefficient_with_scattering_by_density_of_states_microvolt_per_K": {"300 K": [735, 536, 338, 142], "600 K": [784, 586, 387, 188], "900 K": [818, 620, 422, 224]}, "seebeck_coefficient_by_axis_microvolt_per_K": {"best conducting": {"300 K": [751, 552, 353, 148], "600 K": [766, 568, 369, 161], "900 K": [783, 585, 386, 182]}, "second": {"300 K": [749, 550, 351, 144], "600 K": [766, 568, 368, 162], "900 K": [910, 713, 522, 338]}, "third": {"300 K": [755, 556, 358, 156], "600 K": [916, 717, 520, 334], "900 K": [816, 617, 411, 191]}}, "conductivity_over_relaxation_time_1e18_per_ohm_m_s": {"300 K": [0.0018, 0.018, 0.17, 1.5], "600 K": [0.001, 0.01, 0.1, 0.92], "900 K": [0.00076, 0.0076, 0.076, 0.69]}, "conductivity_over_relaxation_time_by_axis_1e18_per_ohm_m_s": {"best conducting": {"300 K": [0.0038, 0.038, 0.38, 3.3], "600 K": [0.0021, 0.021, 0.21, 1.9], "900 K": [0.0014, 0.014, 0.14, 1.2]}, "second": {"300 K": [0.0012, 0.012, 0.12, 1.0], "600 K": [0.00066, 0.0066, 0.065, 0.56], "900 K": [0.00046, 0.0046, 0.046, 0.48]}, "third": {"300 K": [0.00033, 0.0033, 0.032, 0.27], "600 K": [0.00033, 0.0033, 0.033, 0.33], "900 K": [0.00043, 0.0043, 0.042, 0.38]}}, "fermi_level_below_the_valence_band_top_eV": {"300 K": [-0.19, -0.13, -0.07, 0.0], "600 K": [-0.41, -0.29, -0.17, -0.04], "900 K": [-0.64, -0.46, -0.29, -0.1]}, "conductivity_mass_in_electron_masses": {"300 K": [16, 16, 16, 19], "600 K": [27, 27, 27, 31], "900 K": [37, 37, 37, 41]}, "seebeck_mass_in_electron_masses": {"300 K": [7.3, 7.3, 7.2, 5.9], "600 K": [4.7, 4.7, 4.6, 4.1], "900 K": [4.0, 4.0, 4.0, 3.8]}, "highest_power_factor_over_relaxation_time_1e10_W_per_m_K2_s": {"300 K": 3.7, "600 K": 3.1, "900 K": 3.4}, "doping_at_that_power_factor_per_cm3": {"300 K": 6e+20, "600 K": 8e+20, "900 K": 1e+21}, "seebeck_coefficient_at_that_power_factor_microvolt_per_K": {"300 K": 201, "600 K": 203, "900 K": 220}, "gap_of_these_bands_eV": 7.38}, "structure": {"cell": {"a": 6.63, "b": 6.913, "c": 7.003, "alpha": 75.92, "beta": 83.64, "gamma": 88.43}, "sites": [["Ca", "1a", 0, 0, 0], ["Ca", "1a", 0.1229, 0.4108, 0.5453], ["Ca", "1a", 0.395, 0.8995, 0.6055], ["Ca", "1a", 0.7236, 0.5485, 0.939], ["H", "1a", 0.3056, 0.2559, 0.218], ["H", "1a", 0.5622, 0.7005, 0.2961], ["H", "1a", 0.6759, 0.2366, 0.8138], ["H", "1a", 0.8261, 0.1736, 0.3173], ["P", "1a", 0.1833, 0.5012, 0.986], ["P", "1a", 0.5034, 0.9983, 0.0608], ["P", "1a", 0.6124, 0.4059, 0.4768], ["P", "1a", 0.9389, 0.9171, 0.5476], ["O", "1a", 0.0389, 0.6697, 0.0111], ["O", "1a", 0.0494, 0.0586, 0.6408], ["O", "1a", 0.0682, 0.3559, 0.9012], ["O", "1a", 0.0823, 0.7486, 0.5205], ["O", "1a", 0.2293, 0.3877, 0.2053], ["O", "1a", 0.3497, 0.9857, 0.9214], ["O", "1a", 0.3826, 0.5702, 0.8622], ["O", "1a", 0.4075, 0.0442, 0.252], ["O", "1a", 0.444, 0.2551, 0.5583], ["O", "1a", 0.5018, 0.6173, 0.4319], ["O", "1a", 0.6444, 0.816, 0.1], ["O", "1a", 0.6621, 0.177, 0.9615], ["O", "1a", 0.7299, 0.3813, 0.2838], ["O", "1a", 0.7374, 0.8486, 0.6676], ["O", "1a", 0.7601, 0.4045, 0.6313], ["O", "1a", 0.8982, 0.0382, 0.3293]], "relaxed_in": "r²SCAN", "starting_structure": "a calculated one from the Materials Project"}, "ground_state": {"method": "r²SCAN", "program": "dft", "energy_above_hull_meV_per_atom": 0, "magnetic_order": "none"}, "notes_on_the_results": {"notes": ["The holes are so heavy that they may hop rather than move in bands, which the calculation assumes.", "The bands are r²SCAN's, corrected by a fit to HSE06's own levels at 40 k-points. Near the edges the fit misses a point that is left out of it by about 1 meV, on average.", "The bands have a gap of 7.38 eV, against a gap of 6.22 eV in r²SCAN with spin–orbit coupling.", "Within 0.3 eV of their top, the valence bands have maxima at Γ (one valley), at the zone-boundary point k = (0.5, 0, 0) (one valley, 0.17 eV lower) and at the zone-boundary point k = (0, 0.5, 0) (one valley, 0.26 eV lower). Here k is in the reciprocal axes of the conventional cell. Valleys with a barrier of under 15 meV between them count as one.", "The highest power factor is sought among the dopings of 10¹⁷ to 10²¹ per cm³ that give the coefficient the carriers' own sign, and leave the Fermi level within 0.5 eV of the gap. At 900 K it is still rising at one of those limits.", "The remaining notes are on the crystal's structure and ground state.", "Learned potentials relaxed some other structures of this formula and put them higher, and DFT didn't calculate them, so one may still be lower."]}, "run_times": {"this_property": ["r²SCAN+SOC single point with band energies, 6 runs (28 atoms, 36 k-points): from 33 s (bands at 7 k-points) to 1.7 min (bands at 71 k-points) on 16 vCPUs (AMD EPYC), summing to 5.5 min.", "Gaussian-process model of a hybrid's correction to the bands, 3 runs: 1 to 2 s each on 4 vCPUs (AMD EPYC), summing to 4 s.", "HSE06+SOC single point with band energies, 3 runs (28 atoms, 18 k-points, light settings): from 84 s (bands at 9 k-points) to 2.4 min (bands at 12 k-points) on 32 vCPUs (AMD EPYC), summing to 5.6 min.", "BoltzTraP2, band interpolation and Boltzmann transport (28 atoms, 24 bands, 153 irreducible k-points): 10 s on 4 vCPUs (AMD EPYC).", "BoltzTraP2, band interpolation and search for valleys (28 atoms, 24 bands, 153 irreducible k-points): 4 s on 4 vCPUs (AMD EPYC).", "Together these used 4.5 vCPU-hours."]}}